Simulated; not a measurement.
{"formula": "MgHg2S3", "space_group": "Cmc2_1", "property": "point defect", "of": {"defect": "interstitial H"}, "method": {"name": "DD-RSH-CAM supercell at one k-point, with the atoms held where r²SCAN+rVV10 left them after a search in PBEsol, and corrected for its size", "program": "VASP 6.6.1, with our DFT code for the band gap and the permittivities, and pydefect 0.10.1 for the correction", "known_error": "Hydrogen's levels were 0.13 eV from measured ones on average in eight semiconductors."}, "notes": ["Charges from +1 to −1 were calculated, in a supercell of 48 atoms whose images lie 9.8 Å apart. There, at one mean-value k-point, away from Γ, VASP relaxed 13 defect structures with PBEsol, and then, with r²SCAN+rVV10, the best at each charge that the defect held. A relaxation stops, often at its first step in the second functional, once it is predicted to gain under 4 meV more in the first or 8 meV in the second, and that gain is counted. One that runs out of steps may have up to 50 meV left. The size correction (after Kumagai and Oba) uses a static permittivity of 12.3 to 14.3 by axis.", "VASP then ran DD-RSH-CAM on four of the defect's structures and on the perfect cell, with the atoms held. Those are the states that were stable in r²SCAN or might become so, and the hybrid hasn't tested any other charge. The valence-band top is the perfect cell's highest level, moved by r²SCAN's step from its k-point to the true top, and the gap of 2.2 eV is DD-RSH-CAM's by our DFT code. These values leave out spin–orbit coupling, which narrows the ground state's gap by 0.03 eV. DD-RSH-CAM's share of exact exchange falls from 100% at short range to 16% at long range, which is the inverse of the crystal's electronic permittivity, and is half way between at 0.4 Å.", "Only its likeliest places were calculated, so a lower one may have been missed. Only the nearest neighbours are listed, so longer bonds may be left out.", "A shallow level's depth isn't the hybrid's own, since the model takes its mass and permittivity from the study in r²SCAN.", "The remaining notes are on the crystal's structure and ground state.", "Without spin–orbit coupling, a narrow gap in r²SCAN+rVV10 of a compound of Sb, Te, Hg or Tl can be too wide as well as too narrow."], "caution": "Some of these results are doubtful; see the notes after them.", "structure": {"cell": {"a": 12.297, "b": 7.113, "c": 6.719}, "sites": [["Mg", "4a", 0, 0.1656, 0], ["Hg", "8b", 0.1652, 0.3282, 0.4989], ["S", "4a", 0, 0.1514, 0.3625], ["S", "8b", 0.1608, 0.3306, 0.8799]], "relaxed_in": "r²SCAN+rVV10", "starting_structure": "a calculated one from the Alexandria database"}, "values": {"host_band_gap_eV": 2.21, "stable_charges": [1, 0], "transition_levels": [{"charges": "+1/0", "above_valence_band_eV": 2.19, "below_conduction_band_eV": 0.01, "kind": "shallow donor"}]}, "ground_state": {"method": "r²SCAN+rVV10", "program": "our DFT code", "energy_above_hull_meV_per_atom": 53, "magnetic_order": "none"}, "notes_on_the_results": {"notes": ["As the Fermi level rises through the gap, the defect's charge goes from +1 to 0. (+1/0) is shallow: no deeper state of its electron was found, and a hydrogen-like model with a calculated band mass of 0.16 free-electron masses binds it by roughly 0.013 eV. No negative state was found to be stable in the gap (though the crossing (+1/−1) lies only 0.33 eV inside the conduction band).", "Counting from the valence-band top, the study from r²SCAN+rVV10's energies, in HSE06's gap of 1.8 eV, has (+1/0) shallow, about 0.013 eV from the conduction-band bottom by a hydrogen-like model.", "At a charge of +1, it has 1 S at 1.34 Å.", "These further numbers aren't settled. Another state at a charge of 0 isn't counted, since some of the charge is in a band. If it is counted, then by DD-RSH-CAM's own states, at +1, 0 and −1, (+1/0) lies 0.54 eV inside the conduction band. The energy of so spread an electron depends on the cell. At its one k-point, the perfect crystal's lowest empty level lies 0.96 eV above the conduction-band bottom, and the electron gains up to 0.27 eV by exchange with itself."]}, "run_times": {"this_property": ["Our DFT code, r²SCAN DFPT permittivity and Born charges with their ground state (12 atoms, 96 k-points, 384-point k-mesh for the density and further k-points of its own for the field's response): 2.3 min on 16 vCPUs (AMD EPYC).", "Our DFT code, RPA@r²SCAN dielectric matrix at one q-point with its ground state (12 atoms, 4 k-points, 1,226 empty bands, 150 eV screening cutoff): 59 s on 16 vCPUs (Intel Xeon).", "Our DFT code, DD-RSH-CAM single point (12 atoms, 64 k-points): 3.8 min on 16 vCPUs (AMD EPYC).", "Our DFT code, r²SCAN single point, 2 runs (12 atoms): 12 s (36 k-points) and 14 s (128 k-points) on 4 vCPUs (AMD EPYC).", "Our DFT code, r²SCAN single point with band energies, 2 runs (12 atoms, 36 k-points): 11 s (bands at 4 k-points) and 29 s (bands at 57 k-points) on 4 vCPUs (AMD EPYC).", "Our DFT code, HSE06 single point (12 atoms, 64 k-points): 79 s on 16 vCPUs (AMD EPYC).", "Our DFT code, r²SCAN single point with band energies (12 atoms, 64 k-points, bands at 4 k-points): 18 s on 4 vCPUs (AMD EPYC).", "Our DFT code, r²SCAN DFPT Γ-point phonons, permittivity and Born charges with their ground state (12 atoms, 96 k-points, 288-point k-mesh for the density and further k-points of its own for the field's response): 2.7 min on 16 vCPUs (AMD EPYC).", "pydefect, finite-size charge corrections, 15 runs: 2 to 3 s each on 4 vCPUs, summing to 33 s.", "Its runs, timed or not, include those on the perfect crystal, and the semilocal search for the defect's structures."]}}